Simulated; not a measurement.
{"formula": "TbMoO4Cl", "space_group": "C2/m", "property": "band gap", "method": {"name": "HSE06, without phonons or spin–orbit coupling", "program": "our DFT code", "known_error": "In our tests on 25 oxides of early transition metals to which it gave 2 to 4 eV, HSE06 missed the measured gap, mostly an edge of absorption, by 0.4 eV on average, and was usually too wide."}, "notes": ["HSE06's band edges were sought on its k-mesh, at points where the ground state's bands lie at or near their edges, and where its own levels pointed to a narrower gap. So a place that symmetry doesn't fix is usually taken from those bands, and is only rough.", "Real 4f levels can lie within the gap, and absorb light below it.", "Coordinates of k are in the reciprocal axes of the conventional cell.", "The remaining notes are on the crystal's structure and ground state.", "Tb is calculated as trivalent, with its 4f electrons held in the core, so their moment and levels are left out. Its PAW file is pslibrary's, regenerated with an added f projector that was set by agreement with VASP."], "structure": {"cell": {"a": 10.259, "b": 7.26, "c": 6.842, "beta": 107.14}, "sites": [["Tb", "4i", 0.2229, 0, 0.1109], ["Mo", "4i", 0.3626, 0, 0.7317], ["O", "4i", 0.2951, 0, 0.4667], ["O", "4i", 0.4592, 0, 0.2017], ["O", "8j", 0.199, 0.3114, 0.1525], ["Cl", "4i", 0.0095, 0, 0.7632]], "relaxed_in": "r²SCAN", "starting_structure": "a calculated one from the Materials Project"}, "values": {"band_gap_eV": 3.83, "gap_type": "indirect", "valence_top_at": "zone-boundary point k = (0.5, 0.5, 0)", "conduction_bottom_at": "zone-boundary point k = (0, 0, 0.5)", "least_direct_gap_eV": 4.2, "least_direct_gap_at": "near k = (0.03, 0.03, 0.09)"}, "ground_state": {"method": "r²SCAN", "program": "our DFT code", "energy_above_hull_meV_per_atom": 0, "band_gap_eV": 2.98, "magnetic_order_without_4f_moments": "none"}, "run_times": {"this_property": ["Our DFT code, HSE06 single point with band energies (14 atoms, 48 k-points, bands at 5 k-points): 1.7 min on 16 vCPUs (AMD EPYC)."]}}